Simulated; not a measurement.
{"formula": "Y2Sn5", "space_group": "Pmmn", "property": "electron–phonon coupling and superconductivity", "method": {"name": "Harmonic phonons and their coupling to the electrons by linear response in r²SCAN, without spin–orbit coupling, and then the isotropic Eliashberg equations, with an assumed μ* of 0.13, the conventional value (arXiv:cond-mat/9604124), which we take at the phonons' root mean square energy", "program": "dft", "known_error": "In our tests on 39 superconductors it gave 0.3 to 5.5 times the measured transition temperature, and typically 1.3 times, on 20 its λ was typically 1.5 times the value inferred from experiment, and a few metals that hardly superconduct, or don't, got transitions of up to 12 K."}, "notes": ["The mesh of phonons stands for a supercell 13 Å wide. The electrons' smearing of 0.4 eV, with which the phonons were calculated, can hide a weak charge-density wave. For the sums over the Fermi surface, the phonons and their coupling were interpolated onto a much denser mesh.", "Our own script gets the gap at 0 K, which is Δ and not 2Δ, from the isotropic transition by Mitrović's fit, the coherence length from that gap, and the penetration depth from λ and the plasma energy, as means over directions for a crystal without defects."], "caution": "Some of these results are doubtful; see the notes after them.", "structure": {"origin_choice": 2, "cell": {"a": 4.336, "b": 4.423, "c": 19.38}, "sites": [["Y", "2a", 0.25, 0.25, 0.1277], ["Y", "2b", 0.25, 0.75, 0.6977], ["Sn", "2a", 0.25, 0.25, 0.4261], ["Sn", "2a", 0.25, 0.25, 0.5753], ["Sn", "2a", 0.25, 0.25, 0.8409], ["Sn", "2b", 0.25, 0.75, 0.002], ["Sn", "2b", 0.25, 0.75, 0.2628]], "relaxed_in": "r²SCAN", "starting_structure": "a calculated one from the Materials Cloud three-dimensional crystals database, as copied in the data set Massive Atomic Diversity"}, "values": {"electron_phonon_coupling_lambda": 0.43, "lambda_by_the_element_that_moves": {"Y": 0.11, "Sn": 0.32}, "three_lowest_branches_share_of_lambda_percent": 10, "most_strongly_coupled_share_of_the_zone_that_gives_half_of_lambda_percent": 44, "superconducting_temperature_K": 0.38, "superconducting_temperature_at_other_mu_star_K": {"0.10": 0.79, "0.16": 0.15}, "superconducting_temperature_anisotropic_K": 0.42, "superconducting_temperature_by_mcmillans_formula_K": 0.44, "superconducting_temperature_by_allen_and_dynes_formula_K": 0.44, "superconducting_gap_meV": 0.058, "london_penetration_depth_nm": 52, "coherence_length_nm": 1800, "sommerfeld_coefficient_with_phonon_enhancement_mJ_per_K2_per_mol_of_formula_units": 9.6, "states_of_both_spins_at_fermi_level_per_eV_per_atom": 0.4, "plasma_energy_eV": 4.6, "root_mean_square_fermi_speed_1e6_m_per_s": 0.72, "coupling_weighted_logarithmic_mean_phonon_energy_meV": 12, "coupling_weighted_root_mean_square_phonon_energy_meV": 14, "lambda_times_mean_square_phonon_energy_meV2": 78, "phonon_energy_below_which_half_of_lambda_lies_meV": 13, "highest_phonon_energy_meV": 23}, "ground_state": {"method": "r²SCAN", "program": "dft", "energy_above_hull_meV_per_atom": 0, "magnetic_order": "none"}, "notes_on_the_results": {"notes": ["The density of states is averaged over much less than 0.1 eV, and a mean over that range differs from it.", "The anisotropic transition temperature is from equations that let the gap vary over the Fermi surface, and follow the density of states away from the Fermi level. At a quarter of that temperature, the middle 90% of the states at the Fermi level have gaps of 0.051 to 0.077 meV, a spread of 42% of their mean. With a transition under 1 K, that spread is unsure, and isn't among the values.", "With an eighth of the points on the mesh for the Fermi surface, λ comes out within 1%, and the transition within 0.1 K. The full mesh's density of states is within 3% of the converged one. The phonons' own mesh wasn't refined. The phonons were calculated directly at none of the wavevectors that would double the primitive cell, so an instability there could be missed.", "The remaining notes are on the crystal's structure and ground state.", "Learned potentials relaxed some other structures of this formula and put them higher, and DFT didn't calculate them, so one may still be lower."]}, "run_times": {"this_property": ["r²SCAN single point (14 atoms, 30 k-points): 19 s on 4 vCPUs (Intel Xeon).", "r²SCAN single point (14 atoms, 252 k-points): 9 s on 16 vCPUs (Intel Xeon).", "r²SCAN relaxation (14 atoms, 98 k-points, 4 steps): 24 s on 16 vCPUs (Intel Xeon).", "r²SCAN DFPT electron–phonon coupling with its ground state, Boltzmann resistivity and Eliashberg equations (14 atoms, 243 k-points, 9-point q-mesh, 4,608-point fine k- and q-mesh): 2.4 h on 60 vCPUs (Intel Xeon).", "Together these used 145 vCPU-hours."]}}